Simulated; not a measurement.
{"material": "Ni(111) on CoSi(001) (FeSi structure)", "family": "metal films on ceramics with which they would react", "design": {"metal": "Ni(111)", "substrate": "CoSi(001)"}, "interface": "Ni(111) on CoSi(001) (FeSi structure)", "metal_structure": "fcc", "model": "A clean film on a clean face, at 0 K. It is strained to a common cell with at least six of its atoms to a layer, and never to a smaller one or a multiple of that, even where the two lattices match, so it usually meets the face at many different sites. The work of adhesion is the work to part them, or twice the metal's surface energy if that is less. The contact angle follows from it by the Young–Dupré equation.", "method": "r²SCAN+rVV10 with PAW at 450 eV, in the DFT code. The learned potential PET-MAD searched for the face's reconstruction and the film's placing, and DFT relaxed the lowest that it found, with the ceramic's lower half held and the film's outer layers rigid. There is no dipole correction. Each material's crystal and surface energy, and an insulator's band edges, were calculated once beforehand, and aren't among this design's timed runs.", "check_against_measurements": {"summary": "This method failed its check. On 45 pairs that would react, changes in the work of adhesion were 1.3 J/m² from those of liquid drops, mostly read at second hand, where 0.45 was allowed and predicting none gives 0.94. Under half of the large changes had the right sign. The drops' works were divided by 0.78, for temperature. A real drop lies on the products of its reaction, while this film lies on the unreacted crystal. The angle was not scored, and the height and any barrier are unchecked.", "properties": {}}, "warnings": ["The pair was screened for reactions by a potential with no spin, which can miss this metal's."], "caution": "Some of these results are doubtful; see the notes after them.", "work_of_adhesion_J_per_m2": 3.87, "work_to_part_J_per_m2": 3.87, "work_to_part_before_sides_relax_J_per_m2": 4.24, "work_to_part_by_PET_MAD_J_per_m2": 3.71, "given_back_as_sides_relax_J_per_m2": {"film": 0.27, "ceramic": 0.1}, "contact_angle_degrees": 55, "metal_surface_energy_J_per_m2": 2.47, "ceramic_surface_energy_mean_of_both_faces_J_per_m2": 2.4, "first_layer_above_highest_ceramic_atom_angstrom": 1.82, "first_layer_to_nearest_ceramic_atom": {"Ni–Co": {"least_angstrom": 2.23, "mean_angstrom": 2.52, "film_atoms": 15, "film_atoms_near_the_least": 11, "near_means_within_angstrom": 0.35}, "Ni–Si": {"least_angstrom": 2.16, "mean_angstrom": 2.41, "film_atoms": 15, "film_atoms_near_the_least": 9, "near_means_within_angstrom": 0.35}}, "in_the_top_angstrom_of_a_cell_of_the_bare_face": "2 Si and 2 Co", "area_angstrom2": 76.6, "film_principal_strains": [0.0099, -0.0283], "angle_as_laid_between_film_shortest_in_plane_bond_and_face_shortest_repeat_degrees": 14.0, "k_mesh": [3, 3, 1], "crystals": ["CoSi is indexed in P213, with a = 4.376 Å, as DFT relaxed it. It started from the Crystallography Open Database's entry 1010036, which PET-MAD relaxed first."], "structure_relaxed_by_PET_MAD": {"cell_angstrom": [[8.751, 0.0, 0.0], [0.0, 8.751, 0.0], [0.0, 0.0, 26.191]], "elements": ["Co", "Co", "Co", "Co", "Si", "Si", "Si", "Si", "Si", "Si", "Si", "Si", "Co", "Co", "Co", "Co", "Co", "Co", "Co", "Co", "Si", "Si", "Si", "Si", "Si", "Si", "Si", "Si", "Co", "Co", "Co", "Co", "Co", "Co", "Co", "Co", "Si", "Si", "Si", "Si", "Si", "Si", "Si", "Si", "Co", "Co", "Co", "Co", "Co", "Co", "Co", "Co", "Si", "Si", "Si", "Si", "Si", "Si", "Si", "Si", "Co", "Co", "Co", "Co", "Ni", "Ni", "Ni", "Ni", "Ni", "Ni", "Ni", "Ni", "Ni", "Ni", "Ni", "Ni", "Ni", "Ni", "Ni", "Ni", "Ni", "Ni", "Ni", "Ni", "Ni", "Ni", "Ni", "Ni", "Ni", "Ni", "Ni", "Ni", "Ni", "Ni", "Ni", "Ni", "Ni", "Ni", "Ni", "Ni", "Ni", "Ni", "Ni", "Ni", "Ni", "Ni", "Ni", "Ni", "Ni", "Ni", "Ni", "Ni", "Ni", "Ni", "Ni", "Ni", "Ni", "Ni", "Ni", "Ni", "Ni", "Ni", "Ni", "Ni"], "positions_angstrom": [[3.882, 2.608, 5.547], [3.882, 6.984, 5.547], [8.257, 2.608, 5.547], [8.257, 6.984, 5.547], [1.685, 1.8, 5.5], [1.685, 6.176, 5.5], [6.061, 1.8, 5.5], [6.061, 6.176, 5.5], [3.946, 0.416, 6.126], [3.946, 4.792, 6.126], [8.322, 0.416, 6.126], [8.322, 4.792, 6.126], [1.721, 3.952, 6.346], [1.721, 8.328, 6.346], [6.097, 3.952, 6.346], [6.097, 8.328, 6.346], [2.627, 1.715, 7.622], [2.627, 6.091, 7.622], [7.002, 1.715, 7.622], [7.002, 6.091, 7.622], [0.401, 2.591, 7.635], [0.401, 6.967, 7.635], [4.776, 2.591, 7.635], [4.776, 6.967, 7.635], [2.598, 3.966, 8.458], [2.598, 8.342, 8.458], [6.973, 3.966, 8.458], [6.973, 8.342, 8.458], [0.456, 0.456, 8.503], [0.456, 4.831, 8.503], [4.831, 0.456, 8.503], [4.831, 4.831, 8.503], [3.908, 2.642, 9.761], [3.911, 7.015, 9.764], [8.272, 2.65, 9.746], [8.281, 7.035, 9.754], [1.752, 1.768, 9.84], [1.758, 6.136, 9.866], [6.168, 1.758, 9.867], [6.151, 6.147, 9.853], [3.993, 0.387, 10.633], [3.938, 4.778, 10.627], [8.39, 0.419, 10.671], [8.322, 4.772, 10.632], [1.707, 3.874, 10.686], [1.751, 8.236, 10.706], [6.099, 3.903, 10.69], [6.14, 8.263, 10.689], [2.665, 1.717, 11.904], [2.67, 6.107, 11.969], [7.087, 1.763, 12.014], [7.048, 6.147, 11.979], [0.441, 2.585, 12.509], [0.49, 6.974, 12.385], [4.782, 2.607, 12.063], [4.854, 6.972, 12.235], [2.564, 3.889, 12.834], [2.813, 8.33, 12.818], [6.926, 4.046, 12.851], [7.122, 8.347, 12.789], [0.599, 0.4, 12.784], [0.422, 4.807, 12.699], [4.938, 0.484, 12.736], [4.716, 4.774, 12.778], [10.223, 6.042, 14.522], [7.897, 5.444, 14.59], [14.408, 4.85, 14.836], [12.069, 4.335, 14.807], [10.687, 8.39, 14.795], [8.419, 7.767, 14.601], [6.056, 7.177, 14.426], [12.508, 6.638, 14.358], [11.364, 10.703, 14.444], [8.998, 10.154, 14.788], [6.631, 9.537, 14.643], [13.005, 8.947, 14.839], [9.701, 3.664, 14.677], [7.339, 11.802, 14.729], [13.723, 11.3, 14.394], [11.506, 5.652, 16.672], [9.202, 5.044, 16.646], [6.908, 4.443, 16.74], [13.323, 3.858, 16.728], [12.082, 7.938, 16.721], [9.736, 7.351, 16.695], [7.404, 6.776, 16.614], [13.816, 6.231, 16.635], [12.685, 10.327, 16.665], [10.368, 9.728, 16.718], [8.01, 9.107, 16.693], [14.444, 8.52, 16.673], [10.969, 12.041, 16.686], [8.634, 11.464, 16.741], [6.263, 10.862, 16.672], [12.861, 5.201, 18.69], [10.528, 4.617, 18.69], [8.194, 4.034, 18.69], [5.86, 3.451, 18.69], [13.445, 7.535, 18.69], [11.111, 6.951, 18.69], [8.778, 6.368, 18.69], [6.444, 5.784, 18.69], [14.028, 9.868, 18.69], [11.695, 9.285, 18.69], [9.361, 8.701, 18.69], [7.027, 8.118, 18.69], [12.278, 11.618, 18.69], [9.944, 11.035, 18.69], [7.611, 10.452, 18.69], [10.139, 5.979, 20.692], [7.805, 5.395, 20.692], [14.223, 4.812, 20.692], [11.889, 4.228, 20.692], [10.722, 8.312, 20.692], [8.389, 7.729, 20.692], [6.055, 7.146, 20.692], [12.472, 6.562, 20.692], [11.306, 10.646, 20.692], [8.972, 10.063, 20.692], [6.638, 9.479, 20.692], [13.056, 8.896, 20.692], [9.555, 3.645, 20.692], [7.222, 11.813, 20.692], [13.639, 11.23, 20.692]]}, "structure_relaxed_by_DFT": {"cell_angstrom": [[8.751, 0.0, 0.0], [0.0, 8.751, 0.0], [0.0, 0.0, 26.191]], "elements": ["Co", "Co", "Co", "Co", "Si", "Si", "Si", "Si", "Si", "Si", "Si", "Si", "Co", "Co", "Co", "Co", "Co", "Co", "Co", "Co", "Si", "Si", "Si", "Si", "Si", "Si", "Si", "Si", "Co", "Co", "Co", "Co", "Co", "Co", "Co", "Co", "Si", "Si", "Si", "Si", "Si", "Si", "Si", "Si", "Co", "Co", "Co", "Co", "Co", "Co", "Co", "Co", "Si", "Si", "Si", "Si", "Si", "Si", "Si", "Si", "Co", "Co", "Co", "Co", "Ni", "Ni", "Ni", "Ni", "Ni", "Ni", "Ni", "Ni", "Ni", "Ni", "Ni", "Ni", "Ni", "Ni", "Ni", "Ni", "Ni", "Ni", "Ni", "Ni", "Ni", "Ni", "Ni", "Ni", "Ni", "Ni", "Ni", "Ni", "Ni", "Ni", "Ni", "Ni", "Ni", "Ni", "Ni", "Ni", "Ni", "Ni", "Ni", "Ni", "Ni", "Ni", "Ni", "Ni", "Ni", "Ni", "Ni", "Ni", "Ni", "Ni", "Ni", "Ni", "Ni", "Ni", "Ni", "Ni", "Ni", "Ni", "Ni", "Ni"], "positions_angstrom": [[3.882, 2.608, 5.547], [3.882, 6.984, 5.547], [8.257, 2.608, 5.547], [8.257, 6.984, 5.547], [1.685, 1.8, 5.5], [1.685, 6.176, 5.5], [6.061, 1.8, 5.5], [6.061, 6.176, 5.5], [3.946, 0.416, 6.126], [3.946, 4.792, 6.126], [8.322, 0.416, 6.126], [8.322, 4.792, 6.126], [1.721, 3.952, 6.346], [1.721, 8.328, 6.346], [6.097, 3.952, 6.346], [6.097, 8.328, 6.346], [2.627, 1.715, 7.622], [2.627, 6.091, 7.622], [7.002, 1.715, 7.622], [7.002, 6.091, 7.622], [0.401, 2.591, 7.635], [0.401, 6.967, 7.635], [4.776, 2.591, 7.635], [4.776, 6.967, 7.635], [2.598, 3.966, 8.458], [2.598, 8.342, 8.458], [6.973, 3.966, 8.458], [6.973, 8.342, 8.458], [0.456, 0.456, 8.503], [0.456, 4.831, 8.503], [4.831, 0.456, 8.503], [4.831, 4.831, 8.503], [3.898, 2.641, 9.771], [3.896, 7.007, 9.779], [8.272, 2.647, 9.762], [8.289, 7.03, 9.76], [1.754, 1.764, 9.852], [1.753, 6.135, 9.879], [6.152, 1.757, 9.893], [6.146, 6.141, 9.879], [3.995, 0.379, 10.646], [3.941, 4.768, 10.644], [8.372, 0.406, 10.682], [8.31, 4.775, 10.651], [1.697, 3.869, 10.686], [1.742, 8.236, 10.715], [6.098, 3.908, 10.697], [6.137, 8.269, 10.687], [2.68, 1.727, 11.906], [2.695, 6.126, 11.975], [7.098, 1.765, 12.012], [7.063, 6.162, 11.995], [0.428, 2.616, 12.432], [0.494, 6.99, 12.373], [4.787, 2.639, 12.108], [4.863, 6.999, 12.24], [2.574, 3.903, 12.832], [2.824, 8.35, 12.842], [6.968, 4.043, 12.849], [7.128, 8.344, 12.798], [0.616, 0.428, 12.798], [0.452, 4.824, 12.707], [4.958, 0.517, 12.748], [4.737, 4.814, 12.8], [10.214, 6.04, 14.589], [7.892, 5.43, 14.63], [14.39, 4.824, 14.859], [12.043, 4.313, 14.83], [10.688, 8.386, 14.828], [8.422, 7.769, 14.642], [6.066, 7.158, 14.452], [12.506, 6.619, 14.415], [11.342, 10.696, 14.462], [8.986, 10.148, 14.81], [6.628, 9.529, 14.667], [13.014, 8.933, 14.836], [9.668, 3.662, 14.714], [7.316, 11.799, 14.767], [13.702, 11.275, 14.475], [11.51, 5.638, 16.716], [9.193, 5.042, 16.685], [6.895, 4.443, 16.781], [13.312, 3.852, 16.761], [12.088, 7.93, 16.754], [9.75, 7.35, 16.735], [7.408, 6.781, 16.658], [13.827, 6.218, 16.675], [12.681, 10.306, 16.693], [10.351, 9.724, 16.748], [8.005, 9.11, 16.729], [14.437, 8.52, 16.706], [10.964, 12.03, 16.725], [8.622, 11.465, 16.777], [6.262, 10.862, 16.719], [12.861, 5.209, 18.733], [10.527, 4.625, 18.733], [8.194, 4.042, 18.733], [5.86, 3.458, 18.733], [13.445, 7.542, 18.733], [11.111, 6.959, 18.733], [8.777, 6.375, 18.733], [6.444, 5.792, 18.733], [14.028, 9.876, 18.733], [11.694, 9.292, 18.733], [9.361, 8.709, 18.733], [7.027, 8.126, 18.733], [12.278, 11.626, 18.733], [9.944, 11.043, 18.733], [7.61, 10.459, 18.733], [10.138, 5.986, 20.734], [7.805, 5.403, 20.734], [14.222, 4.82, 20.734], [11.889, 4.236, 20.734], [10.722, 8.32, 20.734], [8.388, 7.737, 20.734], [6.055, 7.153, 20.734], [12.472, 6.57, 20.734], [11.305, 10.654, 20.734], [8.972, 10.07, 20.734], [6.638, 9.487, 20.734], [13.056, 8.904, 20.734], [9.555, 3.653, 20.734], [7.221, 11.821, 20.734], [13.639, 11.237, 20.734]]}, "notes_on_the_results": {"warnings": ["Some of the ceramic's atoms have moments in the joined cell, so its bare slab was relaxed with spin too, from those moments. That lowered it by 0.15 J/m², with moments that ended at up to 0.87 μB. The work to part allows for this, though only roughly, since the two cells' moments needn't be arranged alike. The ceramic's surface energy doesn't.", "By PET-MAD's energies of known phases, these two would react, by 0.14 eV an atom. This is their contact before any new phase has grown."]}, "run_times": ["search of a film's placings with PET-MAD (124 atoms): 81 s on 16 vCPUs (AMD EPYC).", "r²SCAN+rVV10 relaxation of a slab (124 atoms): 390 s on 60 vCPUs (Intel Xeon).", "r²SCAN+rVV10 relaxation of a slab, 5 runs (60 to 64 atoms): 41 to 375 s each on 16 vCPUs (AMD EPYC, Intel Xeon)."]}